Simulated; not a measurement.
{"formula": "Ta6Mo3Ir", "space_group": "P2_1/m", "property": "plasma frequency and Fermi velocity", "method": {"name": "r²SCAN", "program": "The DFT code and BoltzTraP2 26.3.1", "known_error": "In our tests on 28 metals, its plasma frequencies missed the measured ones by 13% in the median and were mostly too high, most of all in the magnets Fe and FeSn, at 1.7 and 2.6 times the measured."}, "notes": ["BoltzTraP2 interpolated the bands from 9660 irreducible k-points. The sums over the Fermi surface are at 300 K, without spin–orbit coupling. The plasma frequency is Drude's, unscreened. All electrons are taken to have one mean free path λ, which isn't calculated. Correlations that make electrons heavier are left out."], "structure": {"cell": {"a": 7.891, "b": 4.569, "c": 9.655, "beta": 105.87}, "sites": [["Ta", "2e", 0.0455, 0.25, 0.3985], ["Ta", "2e", 0.2489, 0.25, 0.9959], ["Ta", "2e", 0.3503, 0.25, 0.2959], ["Ta", "2e", 0.4452, 0.25, 0.5995], ["Ta", "2e", 0.6544, 0.25, 0.1992], ["Ta", "2e", 0.8574, 0.25, 0.8041], ["Mo", "2e", 0.1532, 0.25, 0.7018], ["Mo", "2e", 0.7472, 0.25, 0.5018], ["Mo", "2e", 0.9486, 0.25, 0.0999], ["Ir", "2e", 0.5507, 0.25, 0.9009]], "relaxed_in": "r²SCAN", "starting_structure": "a calculated one from the Alexandria database"}, "values": {"plasma_frequency_eV": 4.47, "rms_fermi_velocity_1e5_m_per_s": 4.94, "resistivity_times_mean_free_path_1e-16_ohm_m2": 13.1, "lowest_plasma_frequency_eV": 4.34, "highest_plasma_frequency_eV": 4.64, "resistivity_times_mean_free_path_along_best_axis_1e-16_ohm_m2": 12.1, "resistivity_times_mean_free_path_along_worst_axis_1e-16_ohm_m2": 13.8}, "ground_state": {"method": "r²SCAN", "program": "dft", "energy_above_hull_meV_per_atom": 47, "magnetic_order": "none"}, "notes_on_the_results": {"notes": ["The plasma frequency is 4.64 eV at 15° from [10−1], 4.41 at 3° from [101] and 4.34 along b, with a root mean square of 4.47. On their own k-mesh, these sums have 0.52 states per eV and atom at the Fermi level.", "The resistivity times λ is 12.1 × 10⁻¹⁶ Ω m² at 20° from [10−1], 13.6 at 9° from [101] and 13.8 along b, with a harmonic mean of 13.1."]}, "run_times": {"this_property": ["r²SCAN single point with band energies, 29 runs (20 atoms, 140 k-points): from 27 s (bands at 64 k-points) to 2.1 min (bands at 687 k-points) on 16 vCPUs, summing to 38 min.", "BoltzTraP2, band interpolation and Boltzmann transport, 4 runs (20 atoms): from 4 s (14 bands, 64 irreducible k-points) to 12 s (13 bands, 1,273 irreducible k-points) on 4 vCPUs (AMD EPYC), summing to 27 s.", "BoltzTraP2, band interpolation and Boltzmann transport, 2 runs (20 atoms, 14 bands): 32 s (3,435 irreducible k-points) and 4.3 min (9,660 irreducible k-points) on 32 vCPUs (Intel Xeon).", "Together these used 13 vCPU-hours."]}}